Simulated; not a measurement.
{"formula": "Eu2MgNbO6", "space_group": "P2_1/c", "property": "band gap", "method": {"name": "HSE06, without phonons or spin–orbit coupling", "program": "dft", "known_error": "In our tests HSE06 and r²SCAN disagreed on which magnets are half-metals, as on Co₂MnSi and Co₂FeSi, and we have no test of one spin's gap against measurement."}, "notes": ["HSE06 exaggerates a metal's splitting of the spins, and can make a half-metal of one that really has no such gap, or no moments.", "The calculation keeps the crystal's symmetry, so it could miss a gap that needs orbitals or charges to order, or atoms to pair.", "The remaining notes are on the crystal's structure and ground state.", "r²SCAN can make the volume of a compound of divalent Eu 5% too small. It also binds trivalent Eu too weakly, by about 0.6 eV for each Eu atom beyond its usual error, in our test against measurement.", "r²SCAN can choose the wrong magnetic order in a metal."], "caution": "The crystal's structure or ground state is in some doubt; see the notes after the results.", "values": {"band_gap_eV": 0.0, "gap_of_one_spin_eV": 5.33}, "structure": {"cell": {"a": 5.537, "b": 5.655, "c": 9.622, "beta": 125.01}, "sites": [["Eu", "4e", 0.2403, 0.0456, 0.7487], ["Mg", "2a", 0, 0, 0], ["Nb", "2d", 0.5, 0, 0.5], ["O", "4e", 0.1682, 0.199, 0.4578], ["O", "4e", 0.2565, 0.7117, 0.4542], ["O", "4e", 0.3399, 0.0253, 0.2552]], "relaxed_in": "r²SCAN", "starting_structure": "a guess, made by putting other elements into another crystal's structure, and relaxing or resizing it with learned potentials"}, "ground_state": {"method": "r²SCAN", "program": "dft", "energy_above_hull_meV_per_atom": 0, "band_gap_eV": 0.0, "magnetic_order": "ferromagnetic", "kind_of_order_is_decided_in_this_method": false}, "notes_on_the_results": {"notes": ["It is a half-metal in HSE06: the minority spin has a gap of 5.33 eV, with the Fermi level about 3.5 eV above the gap's lower edge.", "In r²SCAN it is a half-metal too.", "The remaining notes are on the crystal's structure and ground state.", "Its Eu has a moment of about 6 μB, which marks it as trivalent, or nearly so. The real trivalent ion has no moment in its ground state, since its orbital moment, which is left out here, cancels its spin. r²SCAN also puts its one empty majority-spin 4f level at or just above the Fermi level, which closes any real gap or makes it far too narrow.", "The magnetic order is undecided, since the lowest states are too close to rank with confidence.", "r²SCAN puts europium's filled 4f states too high, which often closes a gap, and then makes its magnetic order unreliable. In that functional the crystal's electrons nearly fill whole bands, so the real one may well be a semiconductor."]}, "run_times": {"this_property": ["HSE06 single point with band energies, 2 runs (20 atoms, 75 k-points, bands at 11 k-points, spin-polarised): 19 to 30 min each on 16 vCPUs.", "PBEsol+U single point, 2 runs (20 atoms, 12 k-points, spin-polarised): 6 to 11 s each on 4 vCPUs (AMD EPYC).", "PBEsol+U search for the lowest filling of the orbitals (20 atoms, 12 k-points, spin-polarised, light settings): 57 s on 4 vCPUs (AMD EPYC).", "Together these used 13 vCPU-hours."]}}